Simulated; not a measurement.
{"material": "amorphous SiO₂/largely crystalline HfO₂ with an oxide layer of 75% Ti and 25% Y", "family": "dipole layers between amorphous silica and largely crystalline hafnia", "design": {"dopant": "Ti", "codopant": "Y", "share": 25}, "added_cations_1e14_per_cm2": {"Ti": 5.44, "Y": 1.81}, "method": "Learned potentials made this structure. NEP89 quenched the two films, and PET-MAD relaxed them, and then, with every mass set to 25 u, melted the middle of the stack at 5000 K, held it at 3200 K for 4.5 ps, cooled it to 1400 K in 9 ps and then to 100 K, and relaxed it. r²SCAN at 500 eV (PAW, Γ point, dipole correction) then relaxed it for up to 12 steps, towards 0.12 eV/Å. Atoms tagged 0 stayed where the potentials put them, and those tagged 2 moved as one body. The undoped stacks' and crystalline oxides' values were calculated beforehand in the DFT code, with the same PAW files. A threshold shift is the vacuum step of a blank, which is the same stack with a layer of HfO₂, less this stack's.", "check_against_measurements": "This method missed its check: for six elements, differences between mean shifts were 0.32 V off, where 0.25 was allowed and predicting no change gives 0.44. That supports a large change's direction, and not its size. The other quantities are unchecked. Measured with Ti alone, in other stacks: about +0.25 V for 1 nm of its oxide (Maeng et al., Applied Physics Letters 96, 082905, 2010). Measured with Y alone, in other stacks: −0.14 V for 0.1 nm of its oxide, and −0.22 V for 0.7 nm (Zheng et al., IEEE Transactions on Electron Devices, 2022).", "limits": "There is no silicon channel, gate metal or fixed charge, and the layer was put at the interface by hand. The potentials have no explicit long-range electrostatics. PET-MAD's energies favour large dipoles more than r²SCAN's do, so it probably exaggerates differences between layers. The slab's free faces can set its gap. The melt's height is fixed by an assumed volume for each oxide, which the added thickness mostly repeats.", "note": "This is one small glass. Its step scatters from glass to glass by 0.6 to 1.2 V, depending on the layer, so only the mean of many is a prediction. A state's shares are as the DFT code divides it among the atoms, and another division would give other shares.", "zero_of_the_shifts": "The blank only adds HfO₂ to HfO₂, which should shift nothing, yet its vacuum step lies 0.26 ± 0.05 V from that of the stack with no layer, for an unknown cause. So the zero of these shifts is unsure by about that much, and those from the blank were mostly more negative than the measured ones. This layer's mean shift is negative from the blank and positive from the stack with no layer, so the calculation doesn't show which way it moves a threshold.", "threshold_shift_of_all_cells_V": {"mean": -0.105, "standard_error": 0.063, "cells": 127, "mean_from_the_stack_with_no_layer": 0.158}, "r2SCAN": {"vacuum_step_hafnia_less_silica_eV": -1.553, "slab_gap_eV": 3.106, "highest_filled_state_shares": {"O": 0.95, "Si": 0.0, "Hf": 0.04, "Ti": 0.01, "Y": 0.0}, "lowest_empty_state_shares": {"O": 0.25, "Si": 0.01, "Hf": 0.06, "Ti": 0.68, "Y": 0.0}, "threshold_shift_V": -0.301, "largest_force_left_eV_per_angstrom": 0.105, "dopants": {"Ti": {"effective_coordination_number": 4.56, "oxygen_bond_angstrom": 1.877, "share_of_its_oxygens_on_Si": 0.25, "share_of_its_oxygens_on_Hf": 0.71}, "Y": {"effective_coordination_number": 6.4, "oxygen_bond_angstrom": 2.312, "share_of_its_oxygens_on_Si": 0.0, "share_of_its_oxygens_on_Hf": 1.0}}, "Si_O_Si_bridges": 44, "oxygens_on_one_Si": 8, "O_O_bonds": 0}, "structure_from_the_learned_potentials": {"cell_angstrom": [10.5, 10.5, 29.0], "elements": "O O O O O O O O O O Si O O Si O Si O Si Si Si O O Si O Si Si O O O O O O O O O Si Si Si Si O O O O Si Si Si Si O O O O O O Si O Si Si Si O Si Si O O O Si O O O O O O O Hf O O Hf O O O Hf Hf O Hf O Hf Hf Hf Hf O Hf O O Hf O O O Hf Hf Hf O O O O O O O O O O O O Hf Hf O Hf Hf O O O Hf O O Hf O O O O O Hf O O O O O O Hf O O Hf O O O O Hf O O O Ti Ti O Y O O O O O Y O Ti O O O O O Ti Ti Ti", "tags": "00000010100110011001011100111000000101111111001101010010101110101011111111121122221111221121212211222221111222121122121111112121212212212211222211111111111111111111111", "positions_angstrom": [[5.554, 1.892, 6.259], [6.562, 4.452, 5.751], [10.26, 9.547, 7.696], [0.335, 1.472, 8.815], [4.855, 10.169, 7.623], [3.696, 0.195, 5.283], [6.709, 1.96, 14.233], [0.95, 10.071, 5.37], [1.658, 8.71, 12.564], [6.982, 8.707, 7.724], [5.445, 3.518, 6.553], [3.752, 7.282, 13.474], [4.847, 1.025, 11.494], [2.313, 3.588, 6.187], [0.058, 5.784, 7.962], [3.482, 7.272, 9.684], [2.064, 5.034, 12.733], [0.138, 5.9, 6.347], [1.889, 1.726, 8.419], [5.086, 6.634, 14.156], [4.656, 7.613, 8.528], [2.101, 6.97, 8.894], [2.513, 8.198, 13.866], [8.064, 3.836, 9.676], [2.177, 0.62, 5.743], [10.296, 10.442, 9.025], [8.181, 5.903, 11.671], [2.395, 0.535, 11.733], [6.617, 3.8, 11.908], [8.821, 9.131, 5.666], [3.919, 3.954, 6.095], [5.776, 3.847, 8.143], [0.394, 7.495, 5.998], [2.238, 0.575, 7.351], [6.264, 9.827, 5.483], [6.218, 0.391, 10.904], [7.304, 8.705, 6.111], [3.411, 1.65, 11.085], [0.84, 6.033, 9.332], [10.289, 6.358, 12.938], [8.994, 10.358, 9.982], [6.2, 5.618, 10.106], [3.272, 8.651, 10.55], [2.634, 4.736, 11.246], [7.601, 5.665, 6.193], [6.919, 4.729, 8.947], [8.846, 9.967, 11.586], [7.31, 10.364, 11.991], [7.612, 5.646, 7.816], [3.62, 5.955, 10.69], [9.173, 5.46, 5.747], [9.994, 0.141, 12.502], [2.057, 3.175, 7.734], [10.387, 9.056, 6.154], [0.93, 9.698, 10.016], [5.102, 0.3, 6.139], [6.654, 5.42, 11.666], [5.566, 8.991, 8.489], [1.418, 4.731, 10.143], [2.036, 9.529, 11.178], [7.671, 2.918, 10.962], [7.103, 7.134, 5.656], [5.838, 6.13, 12.817], [1.957, 2.213, 5.32], [9.443, 6.874, 11.67], [1.336, 4.87, 5.837], [5.889, 9.638, 9.934], [8.948, 8.382, 11.823], [3.296, 3.239, 11.418], [10.323, 6.793, 10.323], [3.044, 1.568, 9.518], [6.94, 1.676, 10.232], [8.487, 5.043, 16.537], [7.757, 4.641, 18.51], [1.288, 4.615, 19.965], [1.311, 7.334, 22.185], [5.595, 3.381, 17.277], [6.575, 1.138, 18.196], [8.311, 5.968, 23.661], [10.061, 4.668, 23.29], [4.813, 2.084, 22.188], [4.813, 5.965, 23.657], [10.26, 6.225, 19.529], [5.193, 4.531, 19.645], [6.632, 8.852, 16.384], [6.164, 1.657, 16.16], [6.559, 9.917, 23.287], [6.564, 4.672, 23.288], [10.243, 2.086, 17.87], [6.372, 10.35, 19.67], [6.56, 8.445, 21.895], [6.342, 8.695, 18.339], [1.31, 2.083, 22.189], [1.472, 7.183, 20.086], [1.31, 8.774, 23.71], [8.309, 0.715, 23.664], [3.837, 4.109, 16.354], [9.7, 0.74, 19.604], [10.059, 9.919, 23.288], [3.062, 3.194, 21.903], [10.061, 3.195, 21.902], [8.308, 8.774, 23.707], [4.814, 3.525, 23.714], [10.469, 4.912, 17.911], [1.44, 9.835, 19.25], [4.415, 7.017, 19.927], [3.07, 5.594, 17.812], [4.808, 0.715, 23.66], [10.061, 8.444, 21.898], [3.061, 8.446, 21.898], [2.69, 3.107, 18.179], [8.31, 7.333, 22.182], [1.388, 6.282, 16.784], [0.046, 7.488, 17.815], [4.81, 7.333, 22.183], [3.062, 4.668, 23.29], [1.086, 1.957, 20.035], [1.312, 5.964, 23.658], [4.18, 2.241, 15.572], [3.344, 5.146, 19.768], [0.095, 10.225, 15.528], [2.412, 0.404, 17.104], [0.853, 9.427, 17.315], [2.031, 4.681, 15.571], [8.312, 3.526, 23.714], [8.291, 2.159, 20.04], [10.058, 5.916, 21.702], [8.26, 9.958, 20.041], [8.311, 2.082, 22.189], [5.021, 1.881, 20.08], [1.31, 3.522, 23.717], [3.053, 0.667, 21.703], [1.999, 1.346, 14.375], [3.061, 5.918, 21.703], [10.057, 0.666, 21.704], [2.985, 8.385, 19.318], [4.81, 8.773, 23.711], [6.558, 0.667, 21.703], [6.542, 3.077, 19.09], [4.315, 9.808, 19.588], [1.308, 0.714, 23.662], [6.563, 5.917, 21.7], [6.564, 3.196, 21.9], [3.059, 9.92, 23.288], [8.782, 2.644, 12.092], [9.592, 10.25, 17.823], [9.688, 1.98, 14.667], [3.291, 0.547, 15.548], [0.386, 0.711, 14.021], [1.568, 7.227, 14.834], [3.063, 1.101, 19.303], [7.746, 0.018, 16.0], [2.936, 9.423, 14.772], [4.743, 5.426, 15.192], [5.887, 7.816, 14.898], [7.521, 6.761, 16.871], [6.64, 6.494, 19.061], [5.133, 10.355, 16.104], [9.21, 1.152, 16.444], [8.499, 7.01, 20.033], [2.474, 8.077, 17.409], [10.2, 5.638, 15.553], [7.94, 4.513, 14.666], [8.082, 2.621, 16.521], [0.914, 5.576, 14.069], [8.119, 2.914, 13.873], [0.944, 3.313, 18.662]]}, "structure_after_r2SCAN": {"cell_angstrom": [10.5, 10.5, 29.0], "elements": "O O O O O O O O O O Si O O Si O Si O Si Si Si O O Si O Si Si O O O O O O O O O Si Si Si Si O O O O Si Si Si Si O O O O O O Si O Si Si Si O Si Si O O O Si O O O O O O O Hf O O Hf O O O Hf Hf O Hf O Hf Hf Hf Hf O Hf O O Hf O O O Hf Hf Hf O O O O O O O O O O O O Hf Hf O Hf Hf O O O Hf O O Hf O O O O O Hf O O O O O O Hf O O Hf O O O O Hf O O O Ti Ti O Y O O O O O Y O Ti O O O O O Ti Ti Ti", "tags": "00000010100110011001011100111000000101111111001101010010101110101011111111121122221111221121212211222221111222121122121111112121212212212211222211111111111111111111111", "positions_angstrom": [[5.554, 1.892, 6.259], [6.562, 4.452, 5.751], [10.26, 9.547, 7.696], [0.335, 1.472, 8.815], [4.855, 10.169, 7.623], [3.696, 0.195, 5.283], [6.653, 2.177, 14.089], [0.95, 10.071, 5.37], [1.606, 8.742, 12.462], [6.982, 8.707, 7.724], [5.445, 3.518, 6.553], [3.774, 7.501, 13.32], [4.822, 1.039, 11.499], [2.313, 3.588, 6.187], [0.058, 5.784, 7.962], [3.478, 7.297, 9.664], [2.114, 5.09, 12.721], [0.138, 5.9, 6.347], [1.889, 1.726, 8.419], [5.083, 6.842, 14.026], [4.656, 7.613, 8.528], [2.103, 6.998, 8.866], [2.504, 8.351, 13.756], [8.068, 3.846, 9.662], [2.177, 0.62, 5.743], [10.296, 10.442, 9.025], [8.209, 5.943, 11.592], [2.363, 0.571, 11.688], [6.652, 3.882, 11.914], [8.821, 9.131, 5.666], [3.919, 3.954, 6.095], [5.776, 3.847, 8.143], [0.394, 7.495, 5.998], [2.238, 0.575, 7.351], [6.264, 9.827, 5.483], [6.194, 0.419, 10.902], [7.304, 8.705, 6.111], [3.401, 1.678, 11.064], [0.838, 6.082, 9.315], [10.327, 6.435, 12.83], [8.976, 10.395, 9.959], [6.192, 5.637, 10.078], [3.277, 8.697, 10.497], [2.636, 4.774, 11.221], [7.601, 5.665, 6.193], [6.919, 4.729, 8.947], [8.817, 10.015, 11.559], [7.29, 10.413, 11.99], [7.612, 5.646, 7.816], [3.62, 5.984, 10.665], [9.173, 5.46, 5.747], [9.973, 0.198, 12.451], [2.057, 3.175, 7.734], [10.387, 9.056, 6.154], [0.92, 9.697, 9.979], [5.102, 0.3, 6.139], [6.675, 5.498, 11.628], [5.566, 8.991, 8.489], [1.389, 4.788, 10.156], [2.036, 9.566, 11.115], [7.668, 2.955, 10.957], [7.103, 7.134, 5.656], [5.867, 6.276, 12.735], [1.957, 2.213, 5.32], [9.442, 6.948, 11.595], [1.336, 4.87, 5.837], [5.894, 9.658, 9.929], [8.9, 8.431, 11.789], [3.277, 3.269, 11.378], [10.315, 6.899, 10.249], [3.063, 1.571, 9.495], [6.903, 1.723, 10.248], [8.451, 5.347, 16.373], [7.709, 4.94, 18.328], [1.258, 4.932, 19.783], [1.257, 7.681, 21.998], [5.576, 3.646, 17.091], [6.549, 1.424, 18.026], [8.257, 6.316, 23.473], [10.007, 5.016, 23.102], [4.76, 2.432, 22.0], [4.76, 6.313, 23.47], [10.192, 6.538, 19.356], [5.157, 4.845, 19.461], [6.613, 9.104, 16.224], [6.109, 1.898, 15.996], [6.505, 10.265, 23.1], [6.51, 5.02, 23.1], [10.196, 2.392, 17.699], [6.328, 10.65, 19.498], [6.506, 8.792, 21.708], [6.307, 8.99, 18.18], [1.256, 2.43, 22.002], [1.41, 7.506, 19.91], [1.256, 9.121, 23.523], [8.255, 1.063, 23.477], [3.791, 4.332, 16.226], [9.654, 1.059, 19.43], [10.005, 10.267, 23.1], [3.008, 3.542, 21.716], [10.007, 3.542, 21.714], [8.254, 9.122, 23.52], [4.761, 3.873, 23.527], [10.394, 5.202, 17.773], [1.402, 10.156, 19.098], [4.366, 7.331, 19.751], [3.08, 5.884, 17.644], [4.754, 1.063, 23.472], [10.007, 8.792, 21.71], [3.007, 8.794, 21.71], [2.66, 3.403, 18.026], [8.257, 7.68, 21.995], [1.372, 6.551, 16.664], [0.011, 7.776, 17.643], [4.756, 7.681, 21.996], [3.008, 5.016, 23.102], [1.037, 2.286, 19.861], [1.258, 6.312, 23.471], [4.13, 2.468, 15.442], [3.308, 5.452, 19.6], [0.074, 10.498, 15.393], [2.383, 0.678, 16.942], [0.815, 9.707, 17.172], [1.946, 4.844, 15.52], [8.258, 3.873, 23.527], [8.243, 2.489, 19.858], [10.004, 6.264, 21.515], [8.22, 10.287, 19.881], [8.257, 2.43, 22.002], [4.967, 2.21, 19.892], [1.256, 3.87, 23.53], [3.0, 1.015, 21.516], [1.996, 1.572, 14.195], [3.007, 6.265, 21.516], [10.003, 1.014, 21.517], [2.941, 8.706, 19.181], [4.757, 9.121, 23.524], [6.504, 1.015, 21.516], [6.499, 3.381, 18.909], [4.277, 10.127, 19.419], [1.254, 1.062, 23.474], [6.509, 6.265, 21.513], [6.51, 3.543, 21.713], [3.006, 10.268, 23.101], [8.799, 2.703, 12.061], [9.565, 10.544, 17.672], [9.693, 2.25, 14.544], [3.259, 0.764, 15.381], [0.359, 0.966, 13.88], [1.607, 7.355, 14.724], [3.011, 1.407, 19.128], [7.732, 0.26, 15.84], [2.851, 9.615, 14.646], [4.677, 5.657, 15.062], [5.871, 8.037, 14.758], [7.505, 7.07, 16.711], [6.588, 6.799, 18.894], [5.095, 10.587, 15.935], [9.174, 1.414, 16.275], [8.443, 7.333, 19.853], [2.432, 8.357, 17.288], [10.17, 5.906, 15.434], [7.894, 4.785, 14.519], [8.036, 2.878, 16.309], [0.923, 5.675, 13.996], [8.07, 3.147, 13.793], [0.894, 3.621, 18.482]]}, "run_times": ["melt and quench of 2 cells with the learned potential PET-MAD, 64 runs (167 atoms): 3,027 to 7,310 s each on 4 vCPUs (AMD EPYC, Intel Xeon).", "r²SCAN relaxation, 128 runs (167 atoms): 113 to 884 s each on 16 vCPUs (AMD EPYC, Intel Xeon).", "HSE06 single point, 4 runs (167 atoms): 478 to 940 s each on 16 vCPUs (AMD EPYC, Intel Xeon)."]}